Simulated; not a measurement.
{"formula": "SnO", "space_group": "Cmce", "property": "large polarons", "method": {"name": "r²SCAN+rVV10, by Fröhlich's model and Feynman's solution of it, from the band masses, the Born charges and the vibrations at Γ, with the response to a field in r²SCAN", "program": "dft", "known_error": "In our tests on six simple semiconductors and halides, the electrons' coupling lay within 20% of the value that follows from measurements in five (listed by Devreese, arXiv:cond-mat/0004497) and was half of it in CuCl (whose measured phonon we took from memory), and holes, edges of d or f bands and compounds of Pb, Bi or Po weren't tested."}, "notes": ["Spin–orbit coupling is left out. Where the edge is made of the p, d or f levels of Sn, it can change a mass severalfold, and the other values change with the mass.", "Masses are in electron masses, at the polar phonons' energy from each band edge, and α is the Fröhlich coupling. The model leaves out short-range forces, which can trap a carrier whatever its α.", "Here k is in the reciprocal vectors of the cell that is given.", "The remaining notes are on the crystal's structure and ground state.", "The gap in r²SCAN+rVV10 is typically 20 to 30% too narrow, by our tests."], "caution": "Some of these results are doubtful; see the notes after them.", "structure": {"cell": {"a": 4.508, "b": 5.163, "c": 12.143}, "sites": [["Sn", "8f", 0, 0.1799, 0.1142], ["O", "8f", 0, 0.2209, 0.9392]], "relaxed_in": "r²SCAN+rVV10", "starting_structure": "a calculated one from the Materials Project"}, "values": {"electron_frohlich_coupling": null, "electron_polaron_binding_meV": null, "electron_polaron_mass_m_e": null, "hole_frohlich_coupling": null, "hole_polaron_binding_meV": null, "hole_polaron_mass_m_e": null, "mean_longitudinal_polar_phonon_meV": null}, "ground_state": {"method": "r²SCAN+rVV10", "program": "dft", "energy_above_hull_meV_per_atom": 191, "magnetic_order": "none"}, "notes_on_the_results": {"notes": ["A vibration at Γ is imaginary, at 52i cm⁻¹, so the crystal would distort. That vibration's kinetic energy is 88% O and 12% Sn.", "ε∞ is 7.20. What follows is for the undistorted crystal, and leaves out any vibration that stays imaginary with the long wave's own field. By the others, 1/ε∞ − 1/ε₀, as a mean over directions, is 0.154. The longitudinal polar modes that screen most lie between 4 and 66 meV. One mean stands for them only roughly. Of all this, only ε∞ counts as a value.", "Electrons, at a point near k = (0.38, 0.38, 0): the conductivity mass is 0.31, and α uses ⟨√m⟩² = 0.33. Summed over the polar modes, α is 2.53, and with a mean phonon of 23 meV the length √(ħ/2mω) is 22.6 Å. The polaron is bound by 59.0 meV, and its mass is 0.53. None of these numbers for the electrons counts as a value, since the crystal would distort.", "Holes, at Γ: the conductivity mass is 0.73, and α uses ⟨√m⟩² = 1.0. Summed over the polar modes, α is 4.33, and with a mean phonon of 23 meV the length √(ħ/2mω) is 12.6 Å. The polaron is bound by 107 meV, and its mass is 6.0. With the band's anisotropy, the coupling is taken to add to the polaron's mass as α = 6.26 would in a round band. By direction and band, the masses run from about 0.30 to 3.9 or more, so one mass stands for them only roughly. The polaron's mass is unsure, since at so strong a coupling it rises steeply with any error in α, and the carrier may trap itself. Another valley, 0.10 eV further from the gap, is left out. None of these numbers for the holes counts as a value, since the crystal would distort.", "The remaining notes are on the crystal's structure and ground state.", "The crystal's relaxation began in space group Cmc2_1 with 8 atoms in the primitive cell, and ended within 0.03 Å of the higher symmetry of space group Cmce.", "Another structure of this formula, a measured one (COD 1100021) in space group P4/nmm, lies 152 meV per atom below the crystal."]}, "run_times": {"this_property": ["r²SCAN+rVV10 finite-difference Γ-point phonons with their ground state (8 atoms, 128 k-points): 65 s on 16 vCPUs (AMD EPYC).", "r²SCAN DFPT permittivity and Born charges with their ground state (8 atoms, 128 k-points, 128-point k-mesh for the field's response in a reduced basis): 2.9 min on 16 vCPUs (Intel Xeon).", "r²SCAN+rVV10 single point with band energies (8 atoms, 72 k-points, bands at 196 k-points): 5 s on 16 vCPUs (AMD EPYC).", "r²SCAN+rVV10 single point with band energies, 4 runs (8 atoms, 72 k-points): from 5 s (bands at 6 k-points) to 9 s (bands at 10 k-points) on 4 vCPUs (AMD EPYC), summing to 28 s.", "Together these used 67 vCPU-minutes."]}}